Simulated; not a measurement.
{"material": "amorphous Ba₃₀Si₃₀Zr₂₂La₁₈ oxide", "nominal_atomic_percent": {"Ba": 11.49, "La": 6.9, "O": 61.69, "Si": 11.49, "Zr": 8.43}, "how_its_cells_were_made": "The learned potential PET-MAD-S 1.6 cooled 6 melts of about 100 atoms (starting temperature 4100 to 4300 K) at 90 to 96 K/ps, with its pressure corrected to DFT's, to 45% of their starting temperature, and then to 300 K in a few ps. VASP, in r²SCAN+rVV10 without spin, then relaxed each glass's atoms and volume at 0 K. Springs kept the hot anions from pairing. So fast a quench leaves more disorder than a real glass has, and the composition may really crystallise or unmix.", "cell": "Number 4 of 6. One cell's values scatter about the glass's.", "atoms_in_the_cell": {"Ba": 11, "La": 8, "O": 63, "Si": 11, "Zr": 9}, "structure": {"method": "A learned potential's quench, last relaxed in r²SCAN+rVV10 by our DFT code.", "cubic_cell_side_angstrom": 11.644, "positions_angstrom": {"Ba": [[0.9, 1.23, 4.3], [10.04, 9.11, 10.41], [8.63, 3.07, 0.51], [8.91, 1.53, 9.21], [8.46, 6.09, 2.84], [3.39, 9.7, 2.41], [2.61, 4.86, 7.87], [2.17, 8.27, 6.43], [3.67, 1.1, 6.67], [7.1, 4.74, 6.44], [0.26, 0.26, 0.41]], "La": [[11.09, 5.21, 9.87], [0.08, 7.51, 2.01], [5.31, 3.57, 2.76], [9.06, 10.25, 2.9], [3.2, 10.31, 9.7], [7.45, 0.8, 5.73], [6.08, 8.39, 0.06], [9.44, 8.29, 6.47]], "O": [[9.2, 0.94, 4.03], [8.11, 11.45, 7.75], [10.49, 8.81, 4.24], [2.84, 7.43, 0.18], [0.3, 7.18, 10.99], [3.28, 0.21, 4.2], [6.03, 2.24, 7.43], [8.75, 4.79, 9.88], [11.11, 5.57, 3.26], [5.51, 1.74, 4.45], [1.64, 5.59, 1.46], [10.69, 2.4, 2.38], [5.38, 8.66, 9.23], [10.71, 9.61, 7.89], [2.94, 3.32, 5.75], [4.59, 10.39, 0.02], [7.54, 10.39, 10.34], [4.36, 2.79, 0.22], [5.22, 6.33, 10.27], [6.32, 5.17, 3.94], [2.03, 11.01, 7.89], [5.68, 10.79, 3.89], [7.94, 7.22, 10.89], [4.69, 0.86, 2.11], [9.18, 6.02, 5.45], [6.39, 3.11, 9.94], [2.98, 4.89, 10.86], [6.9, 7.74, 4.3], [5.52, 10.86, 6.77], [10.7, 4.67, 0.47], [1.41, 8.68, 3.74], [8.05, 10.21, 5.04], [8.29, 3.3, 3.11], [7.11, 8.8, 7.16], [11.5, 7.13, 6.45], [5.12, 7.87, 2.09], [1.3, 2.68, 0.73], [7.29, 10.12, 1.27], [6.67, 4.45, 0.93], [9.31, 11.59, 0.39], [9.83, 8.42, 1.52], [10.44, 3.15, 4.82], [1.45, 9.55, 11.36], [6.91, 0.92, 0.12], [0.53, 10.5, 5.55], [4.56, 6.55, 7.6], [5.33, 0.62, 9.44], [11.23, 1.45, 6.74], [8.84, 2.62, 6.83], [4.37, 8.31, 4.9], [2.23, 8.1, 9.29], [1.65, 5.55, 5.42], [3.94, 2.85, 9.02], [9.58, 7.01, 8.83], [1.01, 3.47, 9.55], [3.76, 5.16, 3.94], [11.64, 10.76, 2.92], [2.85, 0.76, 10.88], [4.34, 5.41, 1.27], [11.13, 0.21, 9.52], [7.01, 6.43, 8.52], [1.62, 3.62, 3.52], [11.06, 4.17, 7.06]], "Si": [[2.95, 5.82, 0.57], [8.29, 6.34, 9.58], [4.79, 0.48, 3.69], [1.67, 8.02, 10.79], [10.39, 2.82, 6.46], [0.22, 9.71, 4.18], [2.5, 4.41, 4.64], [7.76, 11.17, 0.13], [9.56, 2.44, 3.56], [5.47, 7.04, 8.81], [5.46, 2.21, 8.93]], "Zr": [[11.13, 5.55, 5.41], [4.84, 0.75, 0.08], [6.63, 10.31, 8.36], [5.34, 4.48, 11.16], [2.43, 2.8, 10.73], [6.2, 9.32, 5.33], [0.05, 11.26, 7.72], [0.33, 4.05, 1.91], [5.11, 6.83, 3.74]]}}, "density": {"method": "The volume that VASP's r²SCAN+rVV10 gave after the learned potential's quench.", "known_error": "It was 4% from the measured density (root mean square) in 45 oxide glasses and dense films.", "g_per_cm3": 5.01}, "thermal_conductivity": {"method": "Calculated by the harmonic theory of Allen and Feldman, in r²SCAN+rVV10 without spin, by our plane-wave PAW DFT code. That relaxed the cell's atoms again at its volume, to 0.003 eV/Å, and found its force constants by perturbation theory, at 500 eV and Γ. They were interpolated to 4×4×4 wavevectors, with the long-ranged forces of the Born charges. A mode's diffusivity sums its couplings to the others by the heat flux, and we gave that sum's delta function a Gaussian's standard deviation of 0.97 meV, which is four spacings of the lower half of the modes. The modes have Bose–Einstein statistics, and the structure is frozen at every temperature. Anharmonicity, the long free paths of sound waves, any electrons' heat and a film's interfaces are left out.", "known_error": "It usually reads low, and it failed its check on films. For about 55 bulk oxide glasses at room temperature, it gave a median 0.8 of the measured value, and 0.65 to 1.1 for eight in ten. About a quarter of those were measured as diffusivities, which we multiplied by our own heat capacities. For 19 oxide and nitride films the median was 0.8 too, but that range was 0.5 to 1.6, and it predicted the changes between one laboratory's films no better than assuming none. In–Zn and In–Ga–Zn oxides read 0.45 to 0.75, and no oxide of Hf or Zr could be checked. Other temperatures are nearly unchecked, and the cold values can be much lower still, as Si₃N₄'s was at 100 K.", "cautions": ["Some of these results are doubtful; see the notes after them."], "at_300_k_w_per_m_k": 0.57, "along_x_y_and_z_at_300_k_w_per_m_k": [0.537, 0.566, 0.606], "by_temperature_w_per_m_k": {"100 K": 0.343, "150 K": 0.434, "200 K": 0.496, "250 K": 0.539, "300 K": 0.57, "400 K": 0.609, "500 K": 0.632, "600 K": 0.646}, "notes_on_the_results": {"cautions": ["In this cell, some interpolated modes away from Γ are imaginary, and are left out."]}}, "dielectric_response": {"method": "Perturbation theory in r²SCAN+rVV10 by our DFT code, on a shifted 2×2×2 mesh, with the ions' part from the harmonic modes at Γ. One soft mode can dominate that part in a cell.", "known_error": "These weren't themselves checked against measurements. In 356 oxide cells both constants were a median 2% above those of a method in VASP, whose static constant erred by about 25% against measured oxides. That one was 1.6 to 1.8 times too high for five of nine films with much La or Zr, and only 0.4 to 0.6 of the four highest measured constants, those of Nb₂O₅, SrTa₂O₆, LaLuO₃ and a bismuth borate.", "electronic_dielectric_constant": 3.5, "static_dielectric_constant": 15.3, "mean_born_charges_e": {"Ba": 2.75, "La": 4.03, "O": -2.21, "Si": 3.16, "Zr": 4.67}}, "run_times": ["r²SCAN+rVV10 relaxation, perturbation theory with a field and Allen–Feldman sums in our DFT code (102 atoms): 611 s on 16 vCPUs (AMD EPYC)."]}